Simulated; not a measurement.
{"formula": "Cu2CdGeTe2Se2", "space_group": "C2", "property": "Seebeck coefficient against doping and temperature", "of": {"carriers": "electrons"}, "method": {"name": "Boltzmann equation at a constant relaxation time, on r²SCAN's bands with spin–orbit coupling and without rVV10", "program": "The DFT code and BoltzTraP2 26.3.1", "known_error": "In our tests on six undoped semimetals at 300 K, it had the wrong sign in four, and missed the measured coefficients by 9 to 177 μV/K. In later tests with the DFT code on ScAs and WSi₂, whose bands overlap by over 1 eV, it had the right signs, and missed their small coefficients by up to 7 μV/K. In our tests on 18 doped crystals with gaps under 1 eV in r²SCAN, it missed 76 measured coefficients by 24 μV/K in the median, and nine in ten by under 100."}, "notes": ["BoltzTraP2 interpolated the bands from 334 k-points that symmetry leaves distinct, and misses further points near the edges by about 2 meV.", "The undoped values hang on the gap, and the coefficient above all on the assumption that electrons and holes have the same relaxation time.", "Each mass is that of one parabolic band with as many electrons and the same conductivity or Seebeck coefficient. Those are of the electrons alone, and count the undoped crystal's own among them.", "The values without an axis are for grains of all orientations side by side. In so low a symmetry the axes are the conductivity's principal ones, which are found anew at each doping and temperature.", "While one sign of carrier conducts, the coefficient depends on how the relaxation time changes with energy, and not on its length. The second set of values has scattering in proportion to the density of states, which in doped crystals missed measurements by more, nearly always falling short, and sometimes had the wrong sign.", "Doping only moves the Fermi level in the static crystal's bands, which is crude at 10²¹ per cm³. Phonon drag and polarons are left out, and whether the crystal can be so doped or so heated isn't calculated.", "The remaining notes are on the crystal's structure and ground state.", "The ground state's two gaps alone don't show whether spin–orbit coupling has inverted the bands.", "r²SCAN+rVV10 puts Cu's and Ag's filled d levels too high, so such a compound's gap is typically 0.6 to 1.1 eV too narrow, and can close."], "caution": "Some of these results are doubtful; see the notes after them.", "structure": {"cell": {"a": 12.835, "b": 5.953, "c": 5.943, "beta": 116.65}, "sites": [["Cu", "4c", 0.2498, 0, 0.2764], ["Cd", "2a", 0, 0.4912, 0], ["Ge", "2b", 0, 0.0285, 0.5], ["Te", "4c", 0.1401, 0.7749, 0.8708], ["Se", "4c", 0.1336, 0.2421, 0.3976]], "relaxed_in": "r²SCAN+rVV10", "starting_structure": "a calculated one from the Open Quantum Materials Database"}, "values": {"net_doping_per_cm3": [1e+18, 1e+19, 1e+20, 1e+21], "seebeck_coefficient_microvolt_per_K": {"300 K": [-159, -114, -61, null], "600 K": [-160, -201, -115, null], "900 K": [-103, -156, -157, null]}, "seebeck_coefficient_with_scattering_by_density_of_states_microvolt_per_K": {"300 K": [-83, 43, -11, null], "600 K": [-108, -29, 10, null], "900 K": [-83, -63, 6, null]}, "seebeck_coefficient_by_axis_microvolt_per_K": {"best conducting": {"300 K": [-159, -110, -63, null], "600 K": [-157, -205, -118, null], "900 K": [-146, -188, -163, null]}, "second": {"300 K": [-157, -118, -63, null], "600 K": [-163, -206, -118, null], "900 K": [-105, -160, -163, null]}, "third": {"300 K": [-161, -113, -58, null], "600 K": [-160, -190, -108, null], "900 K": [-54, -115, -143, null]}}, "conductivity_over_relaxation_time_1e18_per_ohm_m_s": {"300 K": [0.35, 1.8, 10, null], "600 K": [0.62, 1.5, 9.2, null], "900 K": [1.8, 2.2, 8.0, null]}, "conductivity_over_relaxation_time_by_axis_1e18_per_ohm_m_s": {"best conducting": {"300 K": [0.4, 2.1, 11, null], "600 K": [0.66, 1.7, 10, null], "900 K": [1.9, 2.3, 9.2, null]}, "second": {"300 K": [0.33, 1.8, 10, null], "600 K": [0.61, 1.5, 9.5, null], "900 K": [1.8, 2.2, 8.3, null]}, "third": {"300 K": [0.32, 1.7, 8.5, null], "600 K": [0.59, 1.4, 7.8, null], "900 K": [1.8, 2.0, 6.7, null]}}, "undoped_seebeck_coefficient_microvolt_per_K": {"300 K": -188, "600 K": -130, "900 K": -95}, "undoped_seebeck_coefficient_with_scattering_by_density_of_states_microvolt_per_K": {"300 K": -239, "600 K": -121, "900 K": -85}, "undoped_seebeck_coefficient_by_axis_microvolt_per_K": {"best conducting": {"300 K": -162, "600 K": -111, "900 K": -138}, "second": {"300 K": -191, "600 K": -132, "900 K": -97}, "third": {"300 K": -216, "600 K": -150, "900 K": -46}}, "undoped_conductivity_over_relaxation_time_1e18_per_ohm_m_s": {"300 K": 0.06, "600 K": 0.56, "900 K": 1.8}, "undoped_conductivity_over_relaxation_time_by_axis_1e18_per_ohm_m_s": {"best conducting": {"300 K": 0.068, "600 K": 0.6, "900 K": 1.8}, "second": {"300 K": 0.058, "600 K": 0.55, "900 K": 1.8}, "third": {"300 K": 0.053, "600 K": 0.53, "900 K": 1.7}}, "undoped_carriers_of_each_sign_per_cm3": {"300 K": 1.3e+17, "600 K": 2.5e+18, "900 K": 1.2e+19}, "fermi_level_above_the_conduction_band_bottom_eV": {"300 K": [0.04, 0.14, 0.28, null], "600 K": [0.01, 0.09, 0.26, null], "900 K": [0.02, 0.05, 0.22, null]}, "conductivity_mass_in_electron_masses": {"300 K": [0.082, 0.15, 0.28, null], "600 K": [0.16, 0.2, 0.31, null], "900 K": [0.27, 0.28, 0.36, null]}, "seebeck_mass_in_electron_masses": {"300 K": [0.068, 0.19, 0.45, null], "600 K": [0.19, 0.26, 0.46, null], "900 K": [0.35, 0.37, 0.49, null]}, "highest_power_factor_over_relaxation_time_1e10_W_per_m_K2_s": {"300 K": 4.0, "600 K": 12, "900 K": 21}, "doping_at_that_power_factor_per_cm3": {"300 K": 5e+19, "600 K": 1e+20, "900 K": 2e+20}, "seebeck_coefficient_at_that_power_factor_microvolt_per_K": {"300 K": -80, "600 K": -112, "900 K": -127}, "with_a_coefficient_of_at_least_100_microvolt_per_K": {"highest_power_factor_over_relaxation_time_1e10_W_per_m_K2_s": {"300 K": 3.7}, "doping_at_that_power_factor_per_cm3": {"300 K": 3e+19}, "seebeck_coefficient_at_that_power_factor_microvolt_per_K": {"300 K": -100}}, "gap_of_these_bands_eV": 0.13}, "ground_state": {"method": "r²SCAN+rVV10", "program": "dft", "energy_above_hull_meV_per_atom": 21, "magnetic_order": "none"}, "notes_on_the_results": {"notes": ["The undoped crystal's own electrons and holes change the coefficient by 10 μV/K or more up to 10¹⁹ per cm³ at 600 K and up to 10¹⁹ at 900 K, and the second set's often at heavier doping and lower temperature too. Those values hang on the gap, and on giving electrons and holes the same relaxation time. r²SCAN usually makes a gap too narrow. HSE06 gives these bands a gap of 0.69 eV.", "The bands have a gap of 0.13 eV, against a gap of 0.20 eV without spin–orbit coupling. A narrow gap or an overlap can change much with the method, and these results with it.", "Within 0.3 eV of their bottom, the conduction bands have minima at Γ (one valley) and at the zone-boundary point k = (0.5, 0.5, −0.5) (2 valleys, 0.16 eV higher). Here k is in the reciprocal axes of the conventional cell. Valleys with a barrier of under 15 meV between them count as one.", "A null Seebeck coefficient at one doping is where the Fermi level would lie over 0.5 eV beyond the gap, which wasn't calculated.", "The highest power factor is sought among the dopings of 10¹⁷ to 10²¹ per cm³ that give the coefficient the carriers' own sign, and leave the Fermi level within 0.5 eV of the gap. At 300 K its coefficient is under 100 μV/K in size, so the carriers' own conduction of heat would leave a poor thermoelectric."]}, "run_times": {"this_property": ["r²SCAN single point, 2 runs (8 atoms): 12 s (48 k-points) and 20 s (200 k-points) on 4 vCPUs (AMD EPYC).", "r²SCAN single point with band energies (8 atoms, 135 k-points, bands at 179 k-points): 12 s on 16 vCPUs (Intel Xeon).", "r²SCAN single point with band energies (8 atoms, 135 k-points, bands at 5 k-points): 14 s on 4 vCPUs (AMD EPYC).", "r²SCAN+SOC single point with band energies, 4 runs (8 atoms, 96 k-points): from 35 s (bands at 40 k-points) to 72 s (bands at 128 k-points) on 16 vCPUs (AMD EPYC), summing to 3.7 min.", "BoltzTraP2, band interpolation and Boltzmann transport (8 atoms, 10 bands, 334 irreducible k-points): 17 s on 4 vCPUs (AMD EPYC).", "BoltzTraP2, band interpolation and search for valleys (8 atoms, 10 bands, 334 irreducible k-points): 15 s on 4 vCPUs (AMD EPYC).", "Together these used 68 vCPU-minutes."]}}